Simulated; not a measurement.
{"formula": "CuMgIn4S8", "space_group": "R3m", "property": "magnetic ground state among collinear orders", "method": {"name": "r²SCAN", "program": "dft", "known_error": "On metals with no moment on V to Ni or in an f shell in our tests, it told rightly whether a magnet has a net moment or is an antiferromagnet in 4 of 7, gave moments to 7 of 18 that have no magnetic order, and made weak magnets' moments several times too large. Its competing phases and elements may have used one too. Put on one zero, their energies agreed within 0.13 meV per atom in nine of ten, but about one magnetic run in fifty ended in another state."}, "notes": ["The moments are spins alone, and a site's is that within a sphere whose radius is about 0.4 of its atom's shortest bond.", "A label such as S1 counts that element's sites, in the structure's order.", "r²SCAN can give a metal moments that are too large, or that the real one lacks, and can choose the wrong order."], "caution": "Some of these results are doubtful; see the notes after them.", "structure": {"cell": {"a": 7.565, "c": 18.306}, "sites": [["Cu", "3a", 0, 0, 0], ["Mg", "3a", 0, 0, 0.3751], ["In", "3a", 0, 0, 0.7606], ["In", "9b", 0.1616, 0.8384, 0.2148], ["S", "3a", 0, 0, 0.1294], ["S", "3a", 0, 0, 0.6238], ["S", "9b", 0.1526, 0.8474, 0.4644], ["S", "9b", 0.1702, 0.8298, 0.9628]], "relaxed_in": "r²SCAN", "starting_structure": "a calculated one from the Alexandria database"}, "values": {"magnetic_order": "ferromagnetic", "kind_of_order_is_decided_in_this_method": true, "net_moment_μB_per_formula_unit": 1.0, "magnetisation_T": 0.039, "site_moments_μB": {"Cu": 0.34, "S1": 0.11, "S4": 0.1}, "spin_polarisation_at_fermi_level_percent": -92, "whole_band_gap_of_the_insulating_spin_eV": 1.34, "list_of_orders": [{"order": "parallel spins", "energy_meV_per_magnetic_atom": 0}, {"order": "spins opposed in 1/6 of the Cu–Cu pairs at 7.50 Å", "energy_meV_per_magnetic_atom": 20}, {"order": "spins opposed in 1/3 of the Cu–Cu pairs at 7.50 Å", "energy_meV_per_magnetic_atom": 24}, {"order": "spins opposed in all of the Cu–Cu pairs at 7.50 Å (0.2 μB on Cu)", "energy_meV_per_magnetic_atom": 31}]}, "ground_state": {"method": "r²SCAN", "program": "dft", "energy_above_hull_meV_per_atom": 48}, "notes_on_the_results": {"notes": ["By their coarse meshes of k-points, the list's energies can be several meV off.", "The polarisation is averaged over about 0.1 eV, and is negative since it favours the minority spin.", "This is the lowest state found from eight collinear starts. The list's distances and energies, per Cu, are from rougher runs with fewer k-points, on the structure relaxed from parallel spins. With the two compared states relaxed and with the full k-points, the best other state of short period lies 22 meV per Cu higher. An order that turns over less often, as with two layers up and two down, lies closer to parallel spins, at +20 meV per Cu in the rougher runs, but isn't counted as the best other state. The list leaves out further states, from +31 up.", "The ground state's Fermi level lies about 0.2 eV below a gap of about 1.0 eV, with 1 hole between them for every 14 atoms. It is a half-metal, with its gap in the majority spin. The polarisation's average reaches an edge of that gap, so the polarisation isn't a half-metal's 100% in the other spin, and the crystal may only be near one."]}}